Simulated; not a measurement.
{"material": "amorphous SiO₂/largely crystalline HfO₂ with an oxide layer of 50% Ca and 50% Ce, at 10.9×10¹⁴ cations/cm²", "family": "thinner and thicker dipole layers between amorphous silica and largely crystalline hafnia", "design": {"dopant": "Ca", "codopant": "Ce", "share": 50, "cations": 12}, "added_cations_1e14_per_cm2": {"Ca": 5.44, "Ce": 5.44}, "method": "Learned potentials made this structure. NEP89 quenched the two films, and PET-MAD relaxed them, and then, with every mass set to 25 u, melted the middle of the stack at 5000 K, held it at 3200 K for 4.5 ps, cooled it to 1400 K in 9 ps and then to 100 K, and relaxed it. r²SCAN at 500 eV (PAW, Γ point, dipole correction) then relaxed it for up to 12 steps, towards 0.12 eV/Å. Atoms tagged 0 stayed where the potentials put them, and those tagged 2 moved as one body. The undoped stacks' and crystalline oxides' values were calculated beforehand in the DFT code, with the same PAW files. A threshold shift is the vacuum step of a blank, which is the same stack with a layer of HfO₂, less this stack's. The blank's layer has as many cations as this one. What HSE06 adds to the blank is taken from a blank with eight. No cell was tested for whether bonds still join the silica to the hafnia.", "check_against_measurements": "At this dose the method failed its check. With La, Al and Y, mean shifts from the blank were 0.37 V off, where predicting no shift gives 0.29, though the three came out in the measured order. From the stack with no layer, which wasn't the check's zero, they were 0.20 V off. The measured values were interpolated or scaled from other doses, and the other elements and quantities are unchecked at this one. No measured shift was compared for Ca. No measured shift was compared for Ce.", "limits": "There is no silicon channel, gate metal or fixed charge, and the layer was put at the interface by hand. The potentials have no explicit long-range electrostatics. PET-MAD's energies favour large dipoles more than r²SCAN's do, so it probably exaggerates differences between layers. The slab's free faces can set its gap. The melt's height is fixed by an assumed volume for each oxide, which the added thickness mostly repeats.", "note": "This is one small glass. Its step scatters from glass to glass by 0.6 to 1.2 V, depending on the layer, so only the mean of many is a prediction. A state's shares are as the DFT code divides it among the atoms, and another division would give other shares.", "zero_of_the_shifts": "The blank only adds HfO₂ to HfO₂, which should shift nothing, yet its vacuum step lies 0.41 ± 0.05 V from that of the stack with no layer, for an unknown cause. So the zero of these shifts is unsure by about that much, and those from the blank were mostly more negative than the measured ones.", "threshold_shift_of_all_cells_V": {"mean": -0.842, "standard_error": 0.06, "cells": 122, "mean_from_the_stack_with_no_layer": -0.416}, "left_out_of_the_mean_because": "the gap was under 0.2 eV", "r2SCAN": {"vacuum_step_hafnia_less_silica_eV": 0.254, "slab_gap_eV": 0.197, "highest_filled_state_shares": {"Si": 0.0, "O": 0.95, "Hf": 0.05, "Ce": 0.0, "Ca": 0.0}, "lowest_empty_state_shares": {"Si": 0.0, "O": 0.05, "Hf": 0.0, "Ce": 0.95, "Ca": 0.0}, "threshold_shift_V": -1.683, "largest_force_left_eV_per_angstrom": 0.118, "dopants": {"Ca": {"effective_coordination_number": 5.24, "oxygen_bond_angstrom": 2.388, "share_of_its_oxygens_on_Si": 0.74, "share_of_its_oxygens_on_Hf": 0.37}, "Ce": {"effective_coordination_number": 5.03, "oxygen_bond_angstrom": 2.236, "share_of_its_oxygens_on_Si": 0.56, "share_of_its_oxygens_on_Hf": 0.5}}, "Si_O_Si_bridges": 36, "oxygens_on_one_Si": 26, "O_O_bonds": 0}, "structure_from_the_learned_potentials": {"cell_angstrom": [10.5, 10.5, 31.0], "elements": "Si Si O O O Si O Si Si O O Si O O Si O O O O O O Si O O Si Si Si Si O O O Si O O O O Si O Si O O O O O Si O O O Si O O Si O Si O O Si O O O Si O Si O O O O O Si O Si O O O O Hf O Hf O Hf O O Hf O Hf Hf O O Hf O O O Hf O Hf O Hf O O O Hf O Hf O Hf Hf O Hf O O O O O O O O O O O O Hf O O O O Hf Hf O O Hf O O O Hf Hf Hf O Hf O O Hf O O O O Ce O O Ca Ca Ce O O O O Ce Ca O Ce Ca O O Ca O Ce Ce O O O O Ca O O O", "tags": "011011000100011110110110101111011001110111111100100100111010000011000100212111112222122221121212211111221112212111212121221212121222212221112211111111111111111111111111111111", "positions_angstrom": [[5.265, 9.789, 6.537], [7.406, 5.863, 9.508], [1.655, 7.66, 12.806], [4.364, 3.748, 6.942], [8.489, 5.605, 10.705], [0.764, 6.846, 13.981], [2.082, 4.79, 7.592], [4.171, 7.804, 8.55], [0.012, 1.104, 7.264], [4.214, 8.484, 14.096], [4.382, 6.175, 8.269], [0.307, 8.926, 6.272], [2.952, 1.602, 7.747], [1.855, 1.824, 15.843], [5.326, 9.329, 13.237], [7.779, 2.73, 12.912], [4.01, 6.57, 15.823], [5.263, 8.869, 7.914], [9.819, 3.703, 11.588], [10.221, 3.345, 15.796], [6.665, 4.502, 9.062], [5.264, 7.485, 11.13], [1.781, 2.932, 9.47], [0.81, 10.486, 6.375], [6.454, 5.397, 18.57], [8.231, 9.89, 6.509], [5.644, 0.374, 15.71], [0.273, 1.823, 15.497], [0.086, 1.695, 13.866], [7.718, 5.401, 15.03], [0.596, 0.721, 8.762], [8.182, 6.18, 16.404], [9.707, 6.889, 13.527], [3.448, 6.298, 5.901], [4.139, 8.991, 5.611], [4.175, 10.484, 12.519], [2.87, 0.799, 12.018], [7.749, 2.46, 10.23], [2.056, 1.378, 9.08], [4.491, 9.899, 16.373], [9.505, 8.268, 10.068], [6.358, 3.823, 19.341], [9.549, 9.712, 13.287], [7.234, 7.486, 16.461], [10.014, 4.962, 10.564], [3.069, 2.24, 12.709], [1.498, 8.148, 5.481], [10.365, 4.466, 9.068], [8.661, 2.48, 11.591], [6.758, 9.815, 5.85], [2.825, 8.132, 7.692], [6.297, 3.153, 9.906], [8.307, 6.558, 8.361], [2.994, 7.885, 6.084], [3.928, 7.889, 10.161], [2.804, 0.674, 10.33], [10.38, 0.479, 12.804], [8.932, 0.849, 6.9], [6.052, 0.065, 14.123], [9.318, 9.075, 5.583], [3.603, 5.219, 7.162], [0.397, 2.699, 7.153], [4.455, 2.186, 7.548], [5.073, 0.924, 6.711], [1.408, 0.037, 12.307], [0.636, 6.042, 10.911], [5.297, 2.321, 8.947], [10.45, 8.149, 7.69], [1.056, 3.74, 8.262], [6.393, 7.009, 10.046], [9.045, 8.014, 8.52], [8.076, 9.159, 7.942], [2.02, 5.62, 25.459], [9.807, 0.762, 16.202], [9.015, 5.62, 25.456], [1.049, 2.389, 20.637], [7.61, 10.207, 19.478], [4.084, 6.035, 21.44], [9.807, 6.317, 16.61], [8.286, 3.645, 20.178], [9.008, 2.81, 25.515], [2.014, 0.369, 25.465], [0.266, 1.661, 25.093], [0.27, 0.408, 23.51], [0.568, 7.83, 17.668], [9.022, 9.499, 23.996], [9.02, 0.371, 25.467], [0.266, 3.134, 23.707], [3.767, 6.91, 25.091], [5.468, 6.719, 18.749], [8.837, 9.623, 21.936], [5.517, 8.059, 25.518], [7.74, 6.587, 21.676], [5.513, 0.369, 25.452], [3.058, 8.399, 15.845], [7.275, 0.402, 23.509], [2.018, 4.247, 23.988], [9.69, 7.301, 21.36], [2.123, 9.638, 21.849], [2.194, 6.804, 21.34], [3.7, 5.73, 17.787], [8.171, 2.121, 21.303], [9.013, 4.245, 23.99], [7.253, 5.656, 23.509], [0.228, 9.235, 21.239], [3.917, 0.013, 21.201], [7.564, 5.78, 19.899], [5.51, 4.249, 23.992], [2.02, 2.812, 25.516], [0.443, 8.98, 19.334], [2.017, 8.062, 25.517], [0.026, 0.71, 20.614], [1.72, 4.102, 21.81], [5.438, 4.798, 17.279], [7.272, 8.38, 23.707], [1.829, 9.688, 16.979], [5.512, 5.617, 25.47], [5.136, 1.9, 15.571], [3.755, 0.4, 23.504], [8.712, 2.531, 18.483], [5.518, 9.491, 23.988], [5.51, 2.81, 25.516], [2.963, 1.826, 20.73], [3.768, 8.376, 23.699], [1.16, 2.192, 18.632], [3.762, 1.66, 25.085], [4.594, 3.079, 20.242], [3.764, 3.124, 23.691], [5.6, 9.638, 21.888], [7.266, 6.909, 25.093], [0.27, 8.38, 23.696], [0.272, 5.657, 23.504], [7.26, 3.13, 23.697], [0.546, 5.736, 21.128], [0.27, 6.913, 25.087], [2.019, 9.498, 23.99], [3.772, 5.653, 23.508], [7.255, 0.363, 21.351], [5.506, 1.47, 20.985], [5.77, 7.018, 21.573], [7.263, 1.663, 25.087], [9.022, 8.06, 25.519], [5.169, 4.302, 21.826], [8.887, 4.805, 21.874], [10.356, 3.976, 20.016], [5.693, 6.396, 14.48], [5.517, 3.384, 11.271], [5.832, 8.911, 11.673], [8.427, 9.35, 15.342], [6.516, 2.753, 17.259], [0.215, 4.307, 17.74], [0.566, 6.186, 18.998], [1.198, 7.733, 15.326], [2.684, 7.477, 17.695], [1.163, 5.296, 14.102], [1.218, 8.092, 10.918], [9.474, 4.465, 13.909], [4.847, 4.235, 14.122], [5.382, 2.519, 13.219], [6.054, 8.952, 18.256], [3.662, 4.915, 19.719], [7.847, 5.116, 17.629], [8.361, 8.092, 12.173], [2.204, 4.588, 17.05], [2.927, 0.88, 17.753], [9.446, 0.358, 18.388], [4.374, 2.271, 18.339], [6.692, 8.226, 13.803], [4.005, 10.031, 19.3], [6.928, 0.224, 16.663], [2.62, 3.806, 14.815], [5.063, 6.433, 12.282], [9.572, 1.142, 11.545], [9.427, 8.967, 17.334]]}, "structure_after_r2SCAN": {"cell_angstrom": [10.5, 10.5, 31.0], "elements": "Si Si O O O Si O Si Si O O Si O O Si O O O O O O Si O O Si Si Si Si O O O Si O O O O Si O Si O O O O O Si O O O Si O O Si O Si O O Si O O O Si O Si O O O O O Si O Si O O O O Hf O Hf O Hf O O Hf O Hf Hf O O Hf O O O Hf O Hf O Hf O O O Hf O Hf O Hf Hf O Hf O O O O O O O O O O O O Hf O O O O Hf Hf O O Hf O O O Hf Hf Hf O Hf O O Hf O O O O Ce O O Ca Ca Ce O O O O Ce Ca O Ce Ca O O Ca O Ce Ce O O O O Ca O O O", "tags": "011011000100011110110110101111011001110111111100100100111010000011000100212111112222122221121212211111221112212111212121221212121222212221112211111111111111111111111111111111", "positions_angstrom": [[5.265, 9.789, 6.537], [7.404, 5.859, 9.508], [1.68, 7.49, 12.821], [4.364, 3.748, 6.942], [8.484, 5.579, 10.701], [0.684, 6.71, 13.954], [2.082, 4.79, 7.592], [4.171, 7.804, 8.55], [0.012, 1.104, 7.264], [4.103, 8.335, 14.27], [4.382, 6.175, 8.269], [0.307, 8.926, 6.272], [2.952, 1.602, 7.747], [1.619, 1.711, 15.935], [5.108, 9.187, 13.252], [7.725, 2.744, 12.919], [3.776, 6.513, 15.939], [5.263, 8.869, 7.914], [9.794, 3.646, 11.573], [9.999, 3.254, 15.812], [6.665, 4.502, 9.062], [5.246, 7.5, 11.124], [1.788, 2.93, 9.471], [0.81, 10.486, 6.375], [6.182, 5.304, 18.601], [8.231, 9.89, 6.509], [5.251, 0.395, 15.639], [0.048, 1.725, 15.546], [-0.038, 1.568, 13.897], [7.552, 5.331, 15.011], [0.596, 0.721, 8.762], [7.952, 6.08, 16.421], [9.696, 6.786, 13.311], [3.448, 6.298, 5.901], [4.139, 8.991, 5.611], [3.729, 9.814, 12.372], [2.777, 0.523, 11.968], [7.69, 2.455, 10.241], [2.056, 1.378, 9.08], [4.059, 10.002, 16.344], [9.5, 8.249, 10.086], [6.045, 3.716, 19.392], [9.412, 9.616, 13.291], [6.974, 7.369, 16.431], [9.991, 4.92, 10.57], [3.19, 1.878, 12.708], [1.498, 8.148, 5.481], [10.365, 4.466, 9.068], [8.595, 2.462, 11.596], [6.758, 9.815, 5.85], [2.825, 8.132, 7.692], [6.259, 3.176, 9.917], [8.307, 6.558, 8.361], [2.994, 7.885, 6.084], [3.928, 7.884, 10.147], [2.764, 0.588, 10.291], [10.224, 0.394, 12.807], [8.932, 0.849, 6.9], [5.527, 0.119, 14.012], [9.318, 9.075, 5.583], [3.603, 5.219, 7.162], [0.397, 2.699, 7.153], [4.455, 2.186, 7.548], [5.073, 0.924, 6.711], [1.21, -0.064, 12.203], [0.63, 6.005, 10.9], [5.297, 2.321, 8.947], [10.45, 8.149, 7.69], [1.056, 3.74, 8.262], [6.403, 7.006, 10.067], [9.045, 8.014, 8.52], [8.076, 9.159, 7.942], [1.63, 5.451, 25.52], [9.543, 0.691, 16.238], [8.626, 5.451, 25.517], [0.701, 2.278, 20.696], [7.227, 10.133, 19.5], [3.697, 5.872, 21.536], [9.567, 6.253, 16.628], [7.947, 3.514, 20.247], [8.619, 2.642, 25.576], [1.625, 0.2, 25.526], [-0.123, 1.492, 25.154], [-0.119, 0.239, 23.571], [0.256, 7.757, 17.8], [8.632, 9.33, 24.057], [8.631, 0.202, 25.528], [-0.124, 2.965, 23.768], [3.378, 6.741, 25.152], [5.217, 6.65, 18.73], [8.445, 9.493, 21.977], [5.128, 7.891, 25.58], [7.356, 6.441, 21.754], [5.123, 0.2, 25.513], [2.779, 8.321, 15.945], [6.886, 0.234, 23.57], [1.629, 4.078, 24.049], [9.315, 7.158, 21.437], [1.751, 9.508, 21.907], [1.803, 6.65, 21.42], [3.436, 5.649, 17.861], [7.809, 1.97, 21.329], [8.623, 4.076, 24.051], [6.864, 5.487, 23.57], [-0.155, 9.106, 21.349], [3.546, -0.118, 21.283], [7.248, 5.668, 19.946], [5.121, 4.08, 24.053], [1.63, 2.643, 25.577], [0.066, 8.84, 19.441], [1.628, 7.893, 25.578], [-0.304, 0.588, 20.642], [1.361, 3.944, 21.867], [5.157, 4.677, 17.33], [6.882, 8.211, 23.768], [1.474, 9.537, 17.078], [5.123, 5.449, 25.531], [4.92, 1.979, 15.525], [3.366, 0.232, 23.565], [8.373, 2.41, 18.513], [5.129, 9.322, 24.049], [5.12, 2.641, 25.577], [2.608, 1.682, 20.667], [3.379, 8.207, 23.76], [0.799, 2.13, 18.679], [3.373, 1.491, 25.146], [4.277, 2.948, 20.269], [3.375, 2.955, 23.752], [5.217, 9.488, 21.938], [6.877, 6.74, 25.154], [-0.119, 8.211, 23.758], [-0.118, 5.488, 23.565], [6.87, 2.961, 23.758], [0.16, 5.596, 21.227], [-0.119, 6.744, 25.148], [1.63, 9.329, 24.051], [3.382, 5.484, 23.568], [6.864, 0.228, 21.421], [5.123, 1.34, 21.081], [5.382, 6.846, 21.618], [6.874, 1.494, 25.148], [8.633, 7.891, 25.58], [4.776, 4.131, 21.886], [8.496, 4.656, 21.934], [9.997, 3.854, 20.079], [5.481, 6.411, 14.598], [5.473, 3.445, 11.269], [5.838, 8.906, 11.697], [8.183, 9.338, 15.401], [6.221, 2.627, 17.337], [-0.058, 4.203, 17.81], [0.232, 6.047, 19.056], [1.007, 7.668, 15.245], [2.35, 7.359, 17.754], [1.054, 5.168, 14.15], [1.081, 8.043, 11.05], [9.329, 4.39, 13.94], [4.634, 4.303, 14.132], [5.308, 2.631, 13.252], [5.697, 8.905, 18.315], [3.362, 4.81, 19.766], [7.578, 5.043, 17.651], [8.163, 8.066, 12.218], [1.973, 4.464, 17.14], [2.56, 0.751, 17.917], [9.104, 0.268, 18.474], [4.125, 2.095, 18.368], [6.533, 8.307, 13.888], [3.675, 9.865, 19.372], [6.556, 0.137, 16.548], [2.516, 3.69, 15.032], [5.027, 6.486, 12.304], [9.42, 1.076, 11.564], [9.106, 8.898, 17.399]]}, "run_times": ["melt and quench of 2 cells with the learned potential PET-MAD, 64 runs (174 atoms): 2,897 to 6,172 s each on 4 vCPUs (AMD EPYC, Intel Xeon).", "r²SCAN relaxation, 128 runs (174 atoms): 492 to 6,508 s each on 16 vCPUs (AMD EPYC, Intel Xeon).", "HSE06 single point, 3 runs (174 atoms): 1,021 to 1,399 s each on 16 vCPUs (Intel Xeon)."]}